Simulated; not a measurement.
{"formula": "SrIn2", "space_group": "P6_3/mmc", "property": "optical response and colour of a metal", "method": {"name": "r²SCAN", "program": "dft", "known_error": "In our tests on 21 metals, its reflectance near 633 nm missed the measured one by 4 percentage points in the median, but by 19 to 28 in copper, TiN and AuAl₂, and in an earlier test by 38 in VN."}, "notes": ["The spectrum is that of independent particles, without local fields or spin–orbit coupling. The free electrons' damping isn't calculated, but taken as 0.1 eV. The transitions between bands are smeared by 0.1 eV, and their lifetimes, which would smooth peaks and dips, are left out.", "A reflectance is a flat surface's at normal incidence, and the colour is that of its mirror reflection in daylight. They and ε are means over polarisations. The film is free-standing and has that mean ε, and the sunlight is AM1.5G. The sphere is far smaller than the wavelength, and a value for a range is a mean over photon energy.", "The lowest plasmon is taken as the first energy at which ε₁ rises through zero with an ε₂ under 2, or under 5 if that zero is sharp. The strongest peak of energy loss can lie far higher. Over 8 eV ε₁ often grazes zero, so the plasmon can be many eV wide, and another zero could have counted. Its energy hasn't been tested against measurement."], "caution": "The crystal's structure or ground state is in some doubt; see the notes after the results.", "structure": {"cell": {"a": 5.037, "c": 8.135}, "sites": [["Sr", "2b", 0, 0, 0.25], ["In", "4f", "1/3", "2/3", 0.0471]], "relaxed_in": "r²SCAN", "starting_structure": "a calculated one from the Materials Project"}, "values": {"unscreened_plasma_energy_of_free_electrons_eV": 1.64, "least_unscreened_plasma_energy_over_polarisations_eV": 1.16, "polarisation_of_plasmon_and_onset": "across c", "lowest_plasmon_eV": 10.92, "interband_onset_eV": null, "reflectance_percent": {"450 nm": 64, "550 nm": 68, "633 nm": 71, "650 nm": 71}, "permittivity_at_633_nm": {"ε1": -14, "ε2": 50}, "interband_ε2": {"0.5 eV": 5.1, "0.75 eV": 7.2, "1 eV": 17, "1.25 eV": 22, "1.5 eV": 28, "2 eV": 43, "3 eV": 13, "5 eV": 3.3}, "plasmonic_quality_−ε1/ε2_at_633_nm": 0.27, "colour_CIELAB": {"L*": 86, "a*": 1, "b*": 4, "C*": 4}, "sunlight_absorbed_by_an_opaque_piece_percent": 40, "daylight_through_a_10_nm_film_percent": 14, "width_of_hyperbolic_range_eV": 0.0, "absorption_of_a_small_sphere_in_water_um2_per_um3": {"400 to 700 nm": 12, "700 to 1350 nm": 1.7}, "mean_interband_ε2_from_800_to_2500_nm": 16}, "ground_state": {"method": "r²SCAN", "program": "dft", "energy_above_hull_meV_per_atom": 0, "magnetic_order": "none"}, "notes_on_the_results": {"notes": ["The free electrons' plasma energy is 1.64 eV (1.8 across c and 1.2 along c). The plasmon is given for light polarised across c, where the crystal conducts best. That polarisation's ε₁ first rises through zero at 0.31 eV, but with an ε₂ of 12 that is too damped to count as a plasmon. The lowest zero that is sharp, or has little loss, is the plasmon at 10.92 eV.", "Up to 8 eV, the mean ε₂ of the transitions between bands has local peaks of 64 at 1.8 eV and 3.2 at 6.0 eV. For light polarised across c, the ε₂ of the transitions between bands is already over 1 at 0.3 eV, the lowest energy that is looked at, so no onset is given. A clear window, in which it stays under 1 just above the plasmon, is looked for only where the plasmon lies under 5 eV.", "At 633 nm, depending on the polarisation, it reflects 68% across c and 78% along c, a contrast of 10 points.", "The absorption of a small sphere of it in water has no strong, clear peak between 0.5 and 5 eV, but rises to 144 μm² per μm³ by 5 eV. The sphere's plasmon needs ε₁ near −3.5 and a small ε₂.", "From 1.83 eV to 1.91 eV, ε₁ is negative for one polarisation and positive for another. But to count as hyperbolic it has to be larger in size than ε₂ in both, and no such range is 0.05 eV wide. Within that stretch it comes nearest at 1.86 eV, where ε is 8.8 + 55i across c and −13 + 78i along c.", "The remaining notes are on the crystal's structure and ground state.", "Learned potentials relaxed some other structures of this formula and put them higher, and DFT didn't calculate them, so one may still be lower."]}, "run_times": {"this_property": ["r²SCAN single point with independent-particle optics (6 atoms, 486 k-points, 59 empty bands): 9.5 min on 4 vCPUs (Intel Xeon)."]}}